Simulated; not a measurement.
{"formula": "Na2Li2PdO4", "space_group": "C2/m", "property": "effective masses", "method": {"name": "r²SCAN without spin–orbit coupling or phonons, as the bare bands' conductivity masses, averaged over each edge's carriers at 300 K", "program": "The DFT code and BoltzTraP2 26.3.1", "known_error": "We have no test on the edges of a gap that may lie between d levels, whose masses depend strongly on the functional."}, "notes": ["A carrier's mass is the harmonic mean over directions.", "The distance to the next band is the least at one k-point, among the states within 0.1 eV of the edge.", "Values are capped at 50 mₑ. A heavier mass is only rough, and the interpolation's noise can make it far too light.", "Coordinates of k are in the reciprocal axes of the conventional cell.", "The remaining notes are on the crystal's structure and ground state.", "In our tests on compounds of Rh, Ir, Pd, Pt or Au with oxygen or a halogen, the gap in r²SCAN was typically 30 to 50% narrower than HSE06's, which may itself be too wide."], "caution": "Some of these results are doubtful; see the notes after them.", "values": {"electron_mass_mₑ": 1.2, "electron_masses_by_direction_mₑ": {"along b": 0.8, "along c": 0.91, "normal to the bc plane": 11}, "electron_density_of_states_mass_mₑ": 3.8, "effective_density_of_conduction_states_at_300_K_per_cm3": 1.9e+20, "conduction_bottom_at": "near k = (0.58, 0.31, −0.5)", "distance_to_the_next_conduction_band_eV": 0.91, "hole_mass_mₑ": 2.6, "hole_masses_by_direction_mₑ": {"along b": 1.5, "along a": 2.2, "normal to the ab plane": "over 50"}, "hole_density_of_states_mass_mₑ": 4.6, "effective_density_of_valence_states_at_300_K_per_cm3": 2.4e+20, "valence_top_at": "zone-boundary point k = (1, 0, 0)", "distance_to_the_next_valence_band_eV": 0.04}, "structure": {"cell": {"a": 11.508, "b": 3.123, "c": 5.874, "beta": 116.83}, "sites": [["Na", "4i", 0.1502, 0, 0.5325], ["Li", "4i", 0.3234, 0, 0.0189], ["Pd", "2a", 0, 0, 0], ["O", "4i", 0.2011, 0, 0.1698], ["O", "4i", 0.4977, 0, 0.7723]], "relaxed_in": "r²SCAN", "starting_structure": "a calculated one from the Alexandria database"}, "ground_state": {"method": "r²SCAN", "program": "dft", "energy_above_hull_meV_per_atom": 61, "magnetic_order": "none"}, "notes_on_the_results": {"notes": ["Holes, whose edge lies at the zone-boundary point k = (1, 0, 0): 1.49 mₑ along b, 2.22 along a and 60 normal to the ab plane, with a harmonic mean of 2.63. Their density-of-states mass, with all bands and valleys, is 4.56 mₑ. At the edge's own wavevector, the next band lies 0.11 eV lower. Among the states within 0.1 eV of the edge, that vertical distance falls to about 0.04 eV.", "The gap of these bands, 1.27 eV, is well under HSE06's with spin–orbit coupling, 2.61, so their edges may be other states than the real ones, or have other shapes."]}, "run_times": {"this_property": ["r²SCAN single point with band energies, 3 runs (9 atoms, 96 k-points): from 7 s (bands at 1 k-point) to 13 s (bands at 251 k-points) on 4 vCPUs (Intel Xeon), summing to 33 s.", "r²SCAN single point with band energies, 3 runs (9 atoms, 96 k-points): from 7 s (bands at 320 k-points) to 10 s (bands at 289 k-points) on 16 vCPUs (Intel Xeon), summing to 24 s.", "BoltzTraP2, band interpolation and Boltzmann transport (9 atoms, 3 bands, 652 irreducible k-points): 10 s on 4 vCPUs (AMD EPYC).", "Together these used 9.3 vCPU-minutes."]}}